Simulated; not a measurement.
{"formula": "InPS4", "space_group": "I-4", "property": "point defect", "of": {"defect": "As on S's site"}, "method": {"name": "r²SCAN supercell at one k-point, searched from several starting structures in PBEsol, corrected for its size, and set against HSE06's band edges", "program": "VASP 6.6.1, with our DFT code for the band edges and the permittivity, and pydefect 0.10.1 for the correction", "known_error": "Twenty-four acceptors' levels were 0.26 eV from measured ones on average, and mostly too deep; formation energies were 0.5 eV off for Schottky and Frenkel pairs, nearly all in halides, and a like calculation of neutral oxygen vacancies was 0.8 eV off."}, "notes": ["Charges from +1 to −1 were calculated, in a supercell of 48 atoms whose images lie 11.5 Å apart. There, at one mean-value k-point, away from Γ, VASP relaxed ten defect structures with PBEsol, and then, with r²SCAN, the best at each charge that the defect held. A relaxation stops, often at its first step in the second functional, once it is predicted to gain under 4 meV more in the first or 8 meV in the second, and that gain is counted. One that runs out of steps may have up to 50 meV left. The size correction (after Kumagai and Oba) uses a static permittivity of 7.6 to 10.1 by axis.", "The remaining notes are on the crystal's structure and ground state.", "The gap in r²SCAN is typically 20 to 30% too narrow, by our tests."], "caution": "Some of these results are doubtful; see the notes after them.", "values": {"host_band_gap_eV": 3.5, "stable_charges": [1, 0, -1], "transition_levels": [{"charges": "+1/0", "above_valence_band_eV": 0.88, "below_conduction_band_eV": 2.62}, {"charges": "0/-1", "above_valence_band_eV": 1.91, "below_conduction_band_eV": 1.59}], "formation_energy_with_fermi_level_at_valence_band_top_eV": {"+1": 0.96, "0": 1.84, "-1": 3.75}, "formation_energy_with_fermi_level_in_mid_gap_eV": 1.84, "growth_for_these_energies": {"favours_the_defect": "most", "chemical_potentials_from_elements_at_0_K_eV": {"As": -0.29, "S": -0.09}, "in_equilibrium_with": ["solid In₂S₃ from the Materials Project", "solid In₄(P₂S₆)₃ from the Materials Project", "solid As₂S₃ from the Materials Project"]}, "unpaired_electrons": {"+1": 0, "0": 1, "-1": 0}, "capture_of_a_carrier": {"charge_before": -1, "captures": "hole", "zero_phonon_line_eV": 1.91, "relaxation_energy_eV": 0.4, "mean_phonon_energy_meV": 39, "huang_rhys_factor": 10.2, "classical_barrier_to_nonradiative_capture_eV": 1.39, "emission_peak_if_radiative_eV": 1.5, "emission_width_at_300_K_eV": 0.37}}, "structure": {"cell": {"a": 5.757, "c": 9.043}, "sites": [["In", "2a", 0, 0, 0], ["P", "2c", 0, 0.5, 0.25], ["S", "8g", 0.1953, 0.2688, 0.3693]], "relaxed_in": "r²SCAN", "starting_structure": "a measured one from the Crystallography Open Database"}, "ground_state": {"method": "r²SCAN", "program": "our DFT code", "energy_above_hull_meV_per_atom": 0, "magnetic_order": "none"}, "notes_on_the_results": {"notes": ["Aligned by the mean electrostatic potential, HSE06's valence-band top lies 0.42 eV below r²SCAN's, and its conduction-band bottom 0.18 eV above r²SCAN's, whose gap is 2.89 eV with the supercell's settings. Unless it is said below, a deep level stays put while those edges move, so its depth changes by that edge's shift.", "At a charge of −1, it has 1 P at 2.22 Å and 1 In at 2.56 Å, where S had 1 P at 2.05 Å and 1 In at 2.50 Å, and lies 0.3 Å off the site. At a charge of 0, with one unpaired electron and 72% of the atoms' spin on one As, it has 1 P at 2.31 Å and 1 In at 2.63 Å, where S had 1 P at 2.05 Å and 1 In at 2.50 Å, and lies 0.3 Å off the site. At a charge of +1, it has 1 P at 2.36 Å, 1 S at 2.40 Å and 1 In at 2.77 Å, where S had 1 P at 2.05 Å and 1 In at 2.50 Å, and lies 0.7 Å off the site, and one S atom has moved 1.2 Å towards the defect's site.", "At a charge of −1 the defect can capture a hole from the valence-band top, which frees 1.91 eV. The atoms then move, by 3.5 amu^½ Å in mass-weighted distance, and give 0.40 eV to phonons, so the emission peaks at 1.50 eV. Of that relaxation, 0.14 eV is the correction for the cell's size, mostly for the ions' polarisation beyond it. The motion and its forces are only those within the cell. By the forces that set off that motion, the phonons' mean energy is 39 meV, and so the Huang–Rhys factor is 10. That makes the band 0.30 eV wide at half its height in the cold, and 0.37 eV at 300 K. The two states' parabolas cross 1.4 eV up, which is the classical barrier to capture without light. Any error in HSE06's gap passes into these energies. Stiff modes rule the phonons' mean energy, so the Huang–Rhys factor is a lower bound. In our tests in GaN, this method's emission peaks were 0.15 to 0.9 eV too low.", "At a charge of +1 at least one starting structure didn't settle, or rearranged the whole cell, and is left out.", "Only the nearest neighbours are listed, so longer bonds may be left out. HSE06 often makes so wide a gap too narrow, by a few tenths of an eV or, in the widest, by over 2 eV, so levels may lie further from one edge or both than is given, and one just inside the true gap may be missed. The edges' error also passes into the formation energies of charged states, and of those with a shallow or localised carrier.", "The remaining notes are on the crystal's structure and ground state.", "Learned potentials relaxed some other structures of this formula and put them higher, and DFT didn't calculate them, so one may still be lower."]}, "run_times": {"this_property": ["Our DFT code, r²SCAN single point (6 atoms, 4×4×4 k-mesh): 6 s on 4 vCPUs (AMD EPYC).", "Our DFT code, HSE06 single point with band energies (6 atoms, 4×4×4 k-mesh, bands at 1 k-point): 15 s on 16 vCPUs (AMD EPYC).", "Our DFT code, r²SCAN single point with band energies (6 atoms, 5×5×5 k-mesh, bands at 4 k-points): 7 s on 4 vCPUs (AMD EPYC).", "Our DFT code, r²SCAN DFPT Γ-point phonons, permittivity and Born charges with their ground state (6 atoms, 5×5×5 k-mesh, further k-points of its own for the field's response): 17 s on 16 vCPUs (AMD EPYC).", "pydefect, finite-size charge corrections, 10 runs: 2 s each on 4 vCPUs (AMD EPYC), summing to 20 s.", "Its runs, timed or not, include those on the perfect crystal, and any on an element, but not those behind its hull of competing phases."]}}